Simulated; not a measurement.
{"formula": "TaCu3Po4", "space_group": "P-43m", "property": "orbital make-up of the electronic states", "method": {"name": "r²SCAN+rVV10, with Löwdin's projections of the states", "program": "our DFT code", "known_error": "In our tests on 61 crystals, our DFT code and VASP agreed within 0.05 eV on a centre and 1 point on a share nine times in ten, but another choice of orbitals often changes a share by 10 to 60% of itself, and typically moves a centre by 0.1 eV, or by 0.3 for an early metal's d and 0.7 for a metal's p."}, "notes": ["Our DFT code projects the states on free atoms' orbitals, made orthogonal by Löwdin's method, and our own script averages over energy, so counts and shares are approximate.", "A shell's centre is the mean energy of the middle 80% of its filled states, over all its element's atoms, and its marks are the means around their 10% and 90% points. Its count includes its share of the bonds, so a formally empty shell has one too.", "Energies are from the valence-band top, and states are counted down to −12 eV, or −17 for Ta 5d and Po 6p. A shell may have gaps between its marks, so its centre is a mean and needn't be a level. Weight in a distant band can pull a mark far out, and the centre too.", "The shares of the highest filled and the lowest empty state are means over any states that are degenerate with them. Those within 0.3 eV can differ, since a flatter band nearby can outweigh that state.", "The rest of the states lies in shells that aren't named, such as most elements' outer s, or in no orbital, as between the atoms. Most metals' empty p shells aren't projected on, so their neighbours' counts and shares take in part of that weight.", "These states are calculated without spin–orbit coupling, which would split Po 6p and Ta 5d.", "The remaining notes are on the crystal's structure and ground state.", "Nearly all the compounds of Po from which the hull is built are copies of like elements' compounds, so a missing competing phase is likelier than usual.", "Without spin–orbit coupling, the gap in r²SCAN+rVV10 of a compound of Pb, Bi or Po can be far wider than the real one, as it is in PbTe and Bi₂Te₃.", "With spin–orbit coupling a gap in r²SCAN+rVV10 is usually too narrow, so it needn't be nearer the real one than the gap without."], "structure": {"cell": {"a": 6.031}, "sites": [["Ta", "1a", 0, 0, 0], ["Cu", "3d", 0.5, 0, 0], ["Po", "4e", 0.2633, 0.2633, 0.2633]], "relaxed_in": "r²SCAN+rVV10", "starting_structure": "a guess, made by putting other elements into another crystal's structure, with its cell estimated from like compounds, by learned potentials and a fit to DFT's volumes"}, "values": {"filled_shells": {"Ta 5d": {"electrons_per_atom": 4.1, "centre_eV": -2.4, "lower_mark_eV": -6.1, "upper_mark_eV": -0.7}, "Cu 3d": {"electrons_per_atom": 9.7, "centre_eV": -2.62, "lower_mark_eV": -3.5, "upper_mark_eV": -1.5}, "Po 6p": {"electrons_per_atom": 4.4, "centre_eV": -2.95, "lower_mark_eV": -5.0, "upper_mark_eV": -0.7}}, "shares_within_0.3_eV_of_the_valence_band_top_percent": {"Po 6p": 69, "Cu 3d": 22, "Ta 5d": 4, "the rest": 5}, "shares_within_0.3_eV_of_the_conduction_band_bottom_percent": {"Ta 5d": 51, "Po 6p": 26, "Cu 3d": 7, "the rest": 16}, "shares_of_the_highest_filled_state_percent": {"Po 6p": 75, "Cu 3d": 21, "the rest": 4}, "shares_of_the_lowest_empty_state_percent": {"Ta 5d": 54, "Po 6p": 27, "Cu 3d": 9, "the rest": 10}}, "ground_state": {"method": "r²SCAN+rVV10", "program": "our DFT code", "energy_above_hull_meV_per_atom": 14, "magnetic_order": "none"}, "run_times": {"this_property": ["Our DFT code, r²SCAN+rVV10 single point with density of states (8 atoms, 5×5×5 k-mesh, 9×9×9 k-mesh for the density of states): 16 s on 16 vCPUs (Intel Xeon)."]}}